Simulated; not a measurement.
{"step": "SiCl2F* → SiCl2* + F*", "face": "CoSi(100)", "about": "Part of a network of reactions for the thermal atomic layer deposition of CoSi on itself. The slab was cut from the crystal at rev-vdW-DF2's lattice (a = 4.419 Å), and is 7.5 Å thick, with its lowest 50% of atoms held and Co and Si outermost. In rev-vdW-DF2 it had the lowest surface energy, by only 1 to 3%, of 29 endings of 6 low-index faces that aren't polar, each in its smallest cell, at chemical potentials midway between those of the film's equilibria with its two neighbouring solids. In rev-vdW-DF2's tests of this slab with Cl, CO and an adatom, a finer k-mesh than the energies' moved an energy of adsorption by up to 0.008 eV (0.5%), a wider cell (where the site was the same) by 0.005 eV (0.3%), and more held layers by 0.01 eV (0.7%), where the percentages are of those energies' mean size. The clean slab has no moment in rev-vdW-DF2, but r²SCAN+rVV10 has a magnetic state that is 20 meV an atom lower, which isn't used.", "method": "Plane-wave PAW DFT in our DFT code. rev-vdW-DF2 made the structures and vibrations, from starts that learned potentials proposed, and r²SCAN+rVV10, optB88-vdW and RPBE are single points on those structures. optB88-vdW is close kin to rev-vdW-DF2, so their agreement shows little, and RPBE has no dispersion, so it binds large fragments too weakly. A star marks what is adsorbed. Each fragment is alone in its cell on a clean face, where a film that grows is crowded and rough. Energies are electronic, with no zero-point energy unless they say so. The slab is Co48Si48, with its lowest 48 atoms held, in a cell of 1.17 nm² by 25 Å, with a dipole correction. Its k-mesh is 2×2 shifted for structures and 3×3 for energies, which are extrapolated from a Gaussian smearing of 0.2 eV. Each energy had a search for lower electronic states. rev-vdW-DF2's also tested for a magnet, and the other methods have spin only where it found one. Wavenumbers are with the slab held still, so by the reduced mass the stretch of a bond to one of its atoms is too low, by up to about half where that atom is much the lighter. Reactants and products are each at their lowest found, and apart, from runs that aren't among those timed here. Atoms count as bonded within 1.22 times the sum of their covalent radii plus 0.1 Å, and hollows of different stacking aren't told apart.", "search": "The learned potential PET-MAD began 18 scans and 40 guesses with the bonds half made, and refined the lowest, which it also tried at 24 other places. Another learned potential climbed from 32 copies of the lowest tops. DFT tried 3 of the lowest paths, and a lower one may exist. Moves between sites and conformers are taken to be faster than the step. One calculator jumped between all these structures, which is the likely cause of any warning on its trajectory's energy.", "known_errors": ["Against 15 barriers of small molecules on Ru, Rh, Ir and NiAl, derived from measurements (three are those of functionals that match molecular beams, one of them RPBE), the mean absolute error was 0.41 eV (46% of the mean size) in rev-vdW-DF2, 0.50 (55%) in r²SCAN+rVV10, 0.35 (39%) in optB88-vdW and 0.16 (18%) in RPBE. On average rev-vdW-DF2 put the 7 from the gas 0.56 eV (77%) too low, the 5 splittings on the surface 0.29 eV (31%) too low and the 3 recombinations 0.28 eV (22%) too high. In rev-vdW-DF2, 29 differences between them of over 0.2 eV (0.87 on average) were 58% off, and 86% had the right sign. So rev-vdW-DF2 missed our pass mark (0.2 eV and 25%, with differences under 50% off and 85% right in sign). RPBE met it. Trends between faces are barely tested. No measured case had a halogen, a precursor or a large ligand, or was on Mo or a silicide.", "A random 162 steps were searched again on PET-MAD alone, about three times as hard and from another seed. In rev-vdW-DF2 its top was over 0.1 eV lower (about 14% of a typical barrier) in 24, and that much higher in 11. Only 10 of the lower ones were converged saddles that lead to the products, and those were at most 0.5 eV lower.", "As a test of the program alone, VASP made r²SCAN+rVV10 single points on the same structures for 1099 steps of smaller fragments without spin. Its barriers differed from our DFT code's by a mean 0.004 eV (0.6% of their mean size), and by at most 0.03."], "outcome": "The top is a saddle that was converged on DFT's forces, with a negative curvature along its mode. DFT relaxations from its two sides gave the structures before and after it. Those could stop at 0.05 eV/Å, so either may be a shelf and no true minimum.", "top_above_the_reactants_eV": {"rev-vdW-DF2": 0.46, "r²SCAN+rVV10": 0.46, "optB88-vdW": 0.44, "RPBE": 0.36, "range": "0.10 eV, 23% of their mean size (0.02 eV without RPBE)"}, "reaction_energy_eV": {"rev-vdW-DF2": 0.46, "r²SCAN+rVV10": 0.36, "optB88-vdW": 0.57, "RPBE": 0.54, "range": "0.21 eV, 44% of their mean size (0.21 eV without RPBE)", "signs": "agree"}, "rates": {"about": "By transition-state theory, at kT/h over the highest in free energy of the top and the two sides, with no tunnelling, diffusion or count of equivalent paths. Where two fragments meet, a constant is per site, and is to be multiplied by both coverages. The adsorbate's atoms vibrate harmonically on a rigid slab, with imaginary modes and those under 50 cm⁻¹ raised to that, which understates the entropy of what is loosely bound.", "°C": [200, 300, 400], "forward": {"rev-vdW-DF2_zero_point_change_to_the_top_eV": -0.02, "rev-vdW-DF2_prefactor_over_the_top_at_300_°C_per_s": "6.6e+12", "log10_rate_constant_per_s": {"rev-vdW-DF2": [8.1, 8.9, 9.5], "r²SCAN+rVV10": [8.1, 9.0, 9.5], "optB88-vdW": [7.3, 8.5, 9.3], "RPBE": [7.6, 8.7, 9.4], "range": [0.8, 0.5, 0.2], "range_without_RPBE": [0.8, 0.5, 0.2]}}, "backward": {"rev-vdW-DF2_zero_point_change_to_the_top_eV": 0.0, "rev-vdW-DF2_prefactor_over_the_top_at_300_°C_per_s": "4.6e+12", "log10_rate_constant_per_s": {"rev-vdW-DF2": [12.7, 12.7, 12.7], "r²SCAN+rVV10": [11.6, 11.8, 11.9], "optB88-vdW": [13.0, 13.1, 13.1], "RPBE": [13.0, 13.1, 13.1], "range": [1.4, 1.3, 1.2], "range_without_RPBE": [1.4, 1.3, 1.2]}}}, "in_rev-vdW-DF2": {"apart": {"SiCl2F*": "Si to 1 Co; Cl to 1 Co", "SiCl2*": "Cl to 1 Co; Si to 2 Co and 1 Si", "F*": "F to 1 Si"}, "along_the_path": {"before": {"eV_against_the_top_on_the_structures_mesh": -0.34, "parting_F1–Si2_Å": 1.62, "bonded": "Si to 1 Co"}, "top": {"eV_against_the_top_on_the_structures_mesh": 0.0, "parting_F1–Si2_Å": 2.45, "bonded": "F to 1 Si; Si to 1 Co"}, "after": {"eV_against_the_top_on_the_structures_mesh": 0.0, "parting_F1–Si2_Å": 2.83, "bonded": "F to 1 Si; Si to 1 Co"}}, "at_the_top": {"bonds_to_the_slab_Å": {"F1–Si(s)": [1.7], "Si2–Co(s)": [2.11]}, "own_bonds_Å": {"Si2–Cl3": 2.07, "Si2–Cl4": 2.06}, "bader_charge_e": -0.57, "bader_charges_e": {"F1": -0.87, "Si2": 1.74, "Cl3": -0.72, "Cl4": -0.72}, "work_function_eV": {"clean": 4.79, "with_it": 5.09}, "d_band_centre_of_the_bonded_atoms_when_clean_eV": -1.05, "largest_move_of_a_slab_atom_Å": 0.12, "wavenumbers_cm-1": "49i 23 51 68 122 131 152 210 258 502 525 553", "structure_Å": "F1 0.00 0.00 1.80; Si2 2.24 -0.96 2.08; Cl3 1.46 -2.42 3.32; Cl4 2.92 0.49 3.37; Si(s) 0.29 0.05 0.12; Co(s) 2.45 -1.00 -0.02"}}, "notes": ["In optB88-vdW, RPBE the top lies below the reactants or the products, so the barrier is only the rise to the higher of those."], "run_times": ["a search for a fragment's poses with the learned potential PET-MAD (100 atoms): 515 s on 16 vCPUs (AMD EPYC).", "a search for a step's saddles with the learned potential PET-MAD (100 atoms): 1,715 s on 16 vCPUs (AMD EPYC).", "rev-vdW-DF2 search for a saddle and its ends in our DFT code, with the learned potential PET-MAD choosing the steps, 2 runs (100 atoms): 103 to 563 s each on 16 vCPUs (AMD EPYC).", "rev-vdW-DF2 relaxation of a slab in our DFT code (96 atoms): 26 s on 16 vCPUs (AMD EPYC).", "rev-vdW-DF2 single point on a slab in our DFT code, with a search for lower electronic states, 3 runs (96 to 100 atoms): 18 to 474 s each on 16 vCPUs (AMD EPYC).", "r²SCAN+rVV10 single point on a slab in our DFT code, with a search for lower electronic states, 2 runs (96 to 100 atoms): 163 to 173 s each on 16 vCPUs (AMD EPYC).", "optB88-vdW single point on a slab in our DFT code, with a search for lower electronic states, 2 runs (96 to 100 atoms): 42 to 48 s each on 16 vCPUs (AMD EPYC).", "RPBE single point on a slab in our DFT code, with a search for lower electronic states, 2 runs (96 to 100 atoms): 36 to 48 s each on 16 vCPUs (AMD EPYC).", "searches for saddles and their ends with a learned potential, and not DFT (100 atoms): 27 s on one shared H100.", "rev-vdW-DF2 force constants of an adsorbate by finite differences in our DFT code (100 atoms): 906 s on 16 vCPUs (Intel Xeon)."]}